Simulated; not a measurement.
{"formula": "ZnO", "space_group": "P3m1", "property": "second-order optical susceptibility", "method": {"name": "r²SCAN perturbation theory to third order, for the electrons at low frequency with the ions held", "program": "The DFT code, with our own scripts for the figures over directions", "known_error": "In our tests on CdTe, ZnGeP₂, GaAs and ZnO, whose gaps in r²SCAN are under 1.5 eV, the largest entries were 1.2, 1.2, 1.35 and 3.2 times those measured with infrared light (ZnO's by Zu et al., arXiv:2304.14532), and a smaller entry was far rougher."}, "notes": ["The response has local fields but no excitons, and keeps r²SCAN's own gap, which is about 1.2 eV on its k-mesh, though a mesh can miss the band edges.", "d is half of χ⁽²⁾, in Voigt's notation with x along a and z along c. Symmetry, and Kleinman's at low frequency, gives the entries that aren't listed, and all change sign in the inverted crystal.", "A powder's d is Kurtz and Perry's root mean square over orientations, which ignores phase matching. The largest d is a size, without its sign.", "Miller's ratio is the powder's d over the cube of the mean linear susceptibility.", "r²SCAN can make the gap of an oxide of Zn far too narrow and the electrons' response too large, as in our tests it made ZnO's d₃₃ three times what Zu et al. (arXiv:2304.14532) measured.", "The remaining notes are on the crystal's structure and ground state.", "The gap of an oxide of Zn, Cd, In or tetravalent Sn in r²SCAN is often half the real one."], "structure": {"cell": {"a": 3.229, "c": 15.686}, "sites": [["Zn", "1a", 0, 0, 0], ["Zn", "1a", 0, 0, 0.3334], ["Zn", "1a", 0, 0, 0.6665], ["Zn", "1b", "1/3", "2/3", 0.1669], ["Zn", "1b", "1/3", "2/3", 0.4999], ["Zn", "1c", "2/3", "1/3", 0.8334], ["O", "1a", 0, 0, 0.1261], ["O", "1a", 0, 0, 0.4592], ["O", "1a", 0, 0, 0.7927], ["O", "1b", "1/3", "2/3", 0.2927], ["O", "1b", "1/3", "2/3", 0.6258], ["O", "1c", "2/3", "1/3", 0.9592]], "relaxed_in": "r²SCAN", "starting_structure": "a calculated one from the Alexandria database"}, "values": {"powder_d_pm_per_V": 11.9, "largest_d_with_pump_and_harmonic_polarised_alike_pm_per_V": 23.8, "light_polarised_for_that_d": "along c", "d_pm_per_V": {"d33": -23.8, "d31": 10.1, "d22": 0.02}, "refractive_indices_for_light_polarised": {"across c": 2.099, "along c": 2.109}, "miller_ratio_pm_per_V": 0.297}, "measured": ["Measured on ZnO (wurtzite, P63mc): refractive index 2 (in the basal plane, wavelength within 546-633 nm).", "Measured on ZnO (P63mc): refractive index 2.029 (along c, 298 K).", "Measured on ZnO (P63mc): refractive index 2.008 (in the basal plane, 298 K).", "Measured on ZnO (P63mc): refractive index 1.96 (single crystal, along c, typical value).", "Measured on ZnO (zincite, P63mc): refractive index 2.02 (at 589 nm, along c)."], "ground_state": {"method": "r²SCAN", "program": "dft", "energy_above_hull_meV_per_atom": 0, "magnetic_order": "none"}, "run_times": {"this_property": ["r²SCAN DFPT Raman tensors and χ⁽²⁾ with their ground state (12 atoms, 98 k-points, 1,156-point k-mesh for the density and further k-points of its own for the field's response): 12 min on 16 vCPUs (Intel Xeon)."]}}